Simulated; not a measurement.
{"series": "A free film of a compound in the phase polar orthorhombic (Pca2₁) with (010) faces, 6 layers of cations thick, in a 2×1 cell, at its crystal's own lattice, bare, doped with 1 × (1 Al for the host's cation and 1 interstitial H) in the cell", "what_changes": "the compound", "about": "These values are gathered from the members' own records, and the series may have further members that aren't given here. A pair of members is compared in the methods that have both. The methods disagree on it if two put it in opposite orders, each by more than any stated margin, and it's otherwise too close to tell if one is within that margin. Signs are counted likewise. A percentage is null where the mean size is within the margin. Agreement between methods doesn't show that they're right.", "quantities": [{"quantity": "the segregation energy from the middle to the top layer, in eV for each atom of the first-named dopant", "methods_and_checks": ["Single points, in VASP unless another code is named, on r²SCAN+rVV10 structures that the learned potential PET-MAD searched, at 0 K with static nuclei. One-shot HSE06 is HSE06's energy and levels on r²SCAN+rVV10's orbitals, without self-consistency. Each member is in the lowest form that was found to keep its phase and its dopants' depth, and their sites in those needn't be alike. r²SCAN+rVV10's segregation energies, against 4 estimated from annealed surfaces (Y in ZrO2 and Al2O3, Ca in MgO and Mg in Al2O3): 143% off on average (our mark is 50%), and 3 are too large in size; 4 of 4 have the right sign. This missed our marks. Their trends across dopants, and the solution energies, are unchecked. A search with twice the effort, from another seed, found a lower form, by over 0.05 eV a cell, in 3 of 35 of the dopants' depths that keep their phase. The largest gain was 1.05 eV a cell, or 70% of their mean solution energy."], "members": [{"member": "HfO2", "note": "Its record lists doubts.", "r²SCAN+rVV10": -1.432, "r²SCAN": -1.412, "PBEsol": -1.256, "LDA": -1.294, "one-shot HSE06": -1.524}, {"member": "ZrO2", "note": "Its record lists doubts.", "r²SCAN+rVV10": -1.208, "r²SCAN": -1.219, "PBEsol": -1.07, "LDA": -1.122, "one-shot HSE06": -1.417}], "agreement": {"margin": 0.03, "all methods": {"on_each_member's_sign": {"agree": 2, "disagree": 0}, "on_each_pair's_order": {"agree": 1, "disagree": 0}}, "r²SCAN against r²SCAN+rVV10": {"on_each_member's_sign": {"agree": 2, "disagree": 0}, "on_each_pair's_order": {"agree": 1, "disagree": 0}, "mean_difference": 0.0045, "mean_absolute_difference_as_percent_of_the_mean_size": 1.2, "mean_absolute_difference_in_changes_between_members_as_percent_of_their_mean_size": 13.8}, "PBEsol against r²SCAN+rVV10": {"on_each_member's_sign": {"agree": 2, "disagree": 0}, "on_each_pair's_order": {"agree": 1, "disagree": 0}, "mean_difference": 0.157, "mean_absolute_difference_as_percent_of_the_mean_size": 11.9, "mean_absolute_difference_in_changes_between_members_as_percent_of_their_mean_size": 17.0}, "LDA against r²SCAN+rVV10": {"on_each_member's_sign": {"agree": 2, "disagree": 0}, "on_each_pair's_order": {"agree": 1, "disagree": 0}, "mean_difference": 0.112, "mean_absolute_difference_as_percent_of_the_mean_size": 8.5, "mean_absolute_difference_in_changes_between_members_as_percent_of_their_mean_size": 23.2}, "one-shot HSE06 against r²SCAN+rVV10": {"on_each_member's_sign": {"agree": 2, "disagree": 0}, "on_each_pair's_order": {"agree": 1, "disagree": 0}, "mean_difference": -0.151, "mean_absolute_difference_as_percent_of_the_mean_size": 11.4, "mean_absolute_difference_in_changes_between_members_as_percent_of_their_mean_size": 52.2}}}, {"quantity": "the segregation energy from the middle to the second layer, in eV for each atom of the first-named dopant", "methods_and_checks": ["Single points, in VASP unless another code is named, on r²SCAN+rVV10 structures that the learned potential PET-MAD searched, at 0 K with static nuclei. One-shot HSE06 is HSE06's energy and levels on r²SCAN+rVV10's orbitals, without self-consistency. Each member is in the lowest form that was found to keep its phase and its dopants' depth, and their sites in those needn't be alike. r²SCAN+rVV10's segregation energies, against 4 estimated from annealed surfaces (Y in ZrO2 and Al2O3, Ca in MgO and Mg in Al2O3): 143% off on average (our mark is 50%), and 3 are too large in size; 4 of 4 have the right sign. This missed our marks. Their trends across dopants, and the solution energies, are unchecked. A search with twice the effort, from another seed, found a lower form, by over 0.05 eV a cell, in 3 of 35 of the dopants' depths that keep their phase. The largest gain was 1.05 eV a cell, or 70% of their mean solution energy."], "members": [{"member": "HfO2", "note": "Its record lists doubts.", "r²SCAN+rVV10": -0.871, "r²SCAN": -0.874, "PBEsol": -0.87, "LDA": -0.939, "one-shot HSE06": -0.973}, {"member": "ZrO2", "note": "Its record lists doubts.", "r²SCAN+rVV10": -0.678, "r²SCAN": -0.701, "PBEsol": -0.607, "LDA": -0.668, "one-shot HSE06": -0.829}], "agreement": {"margin": 0.03, "all methods": {"on_each_member's_sign": {"agree": 2, "disagree": 0}, "on_each_pair's_order": {"agree": 1, "disagree": 0}}, "r²SCAN against r²SCAN+rVV10": {"on_each_member's_sign": {"agree": 2, "disagree": 0}, "on_each_pair's_order": {"agree": 1, "disagree": 0}, "mean_difference": -0.013, "mean_absolute_difference_as_percent_of_the_mean_size": 1.7, "mean_absolute_difference_in_changes_between_members_as_percent_of_their_mean_size": 10.4}, "PBEsol against r²SCAN+rVV10": {"on_each_member's_sign": {"agree": 2, "disagree": 0}, "on_each_pair's_order": {"agree": 1, "disagree": 0}, "mean_difference": 0.036, "mean_absolute_difference_as_percent_of_the_mean_size": 4.6, "mean_absolute_difference_in_changes_between_members_as_percent_of_their_mean_size": 36.3}, "LDA against r²SCAN+rVV10": {"on_each_member's_sign": {"agree": 2, "disagree": 0}, "on_each_pair's_order": {"agree": 1, "disagree": 0}, "mean_difference": -0.029, "mean_absolute_difference_as_percent_of_the_mean_size": 5.0, "mean_absolute_difference_in_changes_between_members_as_percent_of_their_mean_size": 40.4}, "one-shot HSE06 against r²SCAN+rVV10": {"on_each_member's_sign": {"agree": 2, "disagree": 0}, "on_each_pair's_order": {"agree": 1, "disagree": 0}, "mean_difference": -0.126, "mean_absolute_difference_as_percent_of_the_mean_size": 16.3, "mean_absolute_difference_in_changes_between_members_as_percent_of_their_mean_size": 25.4}}}, {"quantity": "the segregation energy from the second to the top layer, in eV for each atom of the first-named dopant", "methods_and_checks": ["Single points, in VASP unless another code is named, on r²SCAN+rVV10 structures that the learned potential PET-MAD searched, at 0 K with static nuclei. One-shot HSE06 is HSE06's energy and levels on r²SCAN+rVV10's orbitals, without self-consistency. Each member is in the lowest form that was found to keep its phase and its dopants' depth, and their sites in those needn't be alike. r²SCAN+rVV10's segregation energies, against 4 estimated from annealed surfaces (Y in ZrO2 and Al2O3, Ca in MgO and Mg in Al2O3): 143% off on average (our mark is 50%), and 3 are too large in size; 4 of 4 have the right sign. This missed our marks. Their trends across dopants, and the solution energies, are unchecked. A search with twice the effort, from another seed, found a lower form, by over 0.05 eV a cell, in 3 of 35 of the dopants' depths that keep their phase. The largest gain was 1.05 eV a cell, or 70% of their mean solution energy."], "members": [{"member": "HfO2", "note": "Its record lists doubts.", "r²SCAN+rVV10": -0.561, "r²SCAN": -0.538, "PBEsol": -0.386, "LDA": -0.355, "one-shot HSE06": -0.551}, {"member": "ZrO2", "note": "Its record lists doubts.", "r²SCAN+rVV10": -0.53, "r²SCAN": -0.518, "PBEsol": -0.463, "LDA": -0.453, "one-shot HSE06": -0.588}], "agreement": {"margin": 0.03, "all methods": {"on_each_member's_sign": {"agree": 2, "disagree": 0}, "on_each_pair's_order": {"agree": 0, "disagree": 1}}, "r²SCAN against r²SCAN+rVV10": {"on_each_member's_sign": {"agree": 2, "disagree": 0}, "on_each_pair's_order": {"agree": 0, "disagree": 0, "too_close_to_tell": 1}, "mean_difference": 0.0175, "mean_absolute_difference_as_percent_of_the_mean_size": 3.2, "mean_absolute_difference_in_changes_between_members_as_percent_of_their_mean_size": 35.5}, "PBEsol against r²SCAN+rVV10": {"on_each_member's_sign": {"agree": 2, "disagree": 0}, "on_each_pair's_order": {"agree": 0, "disagree": 1}, "mean_difference": 0.121, "mean_absolute_difference_as_percent_of_the_mean_size": 22.2, "mean_absolute_difference_in_changes_between_members_as_percent_of_their_mean_size": 348.4}, "LDA against r²SCAN+rVV10": {"on_each_member's_sign": {"agree": 2, "disagree": 0}, "on_each_pair's_order": {"agree": 0, "disagree": 1}, "mean_difference": 0.142, "mean_absolute_difference_as_percent_of_the_mean_size": 25.9, "mean_absolute_difference_in_changes_between_members_as_percent_of_their_mean_size": 416.1}, "one-shot HSE06 against r²SCAN+rVV10": {"on_each_member's_sign": {"agree": 2, "disagree": 0}, "on_each_pair's_order": {"agree": 0, "disagree": 1}, "mean_difference": -0.024, "mean_absolute_difference_as_percent_of_the_mean_size": 6.2, "mean_absolute_difference_in_changes_between_members_as_percent_of_their_mean_size": 219.4}}}, {"quantity": "the solution energy in the middle, against the dopants' and the host's own compounds and free H2O at 0 K, in eV for each atom of the first-named dopant", "methods_and_checks": ["Single points, in VASP unless another code is named, on r²SCAN+rVV10 structures that the learned potential PET-MAD searched, at 0 K with static nuclei. One-shot HSE06 is HSE06's energy and levels on r²SCAN+rVV10's orbitals, without self-consistency. Each member is in the lowest form that was found to keep its phase and its dopants' depth, and their sites in those needn't be alike. r²SCAN+rVV10's segregation energies, against 4 estimated from annealed surfaces (Y in ZrO2 and Al2O3, Ca in MgO and Mg in Al2O3): 143% off on average (our mark is 50%), and 3 are too large in size; 4 of 4 have the right sign. This missed our marks. Their trends across dopants, and the solution energies, are unchecked. A search with twice the effort, from another seed, found a lower form, by over 0.05 eV a cell, in 3 of 35 of the dopants' depths that keep their phase. The largest gain was 1.05 eV a cell, or 70% of their mean solution energy."], "members": [{"member": "HfO2", "note": "Its record lists doubts.", "r²SCAN+rVV10": 0.316, "r²SCAN": 0.336, "PBEsol": 0.297, "LDA": 0.197, "one-shot HSE06": 0.521}, {"member": "ZrO2", "note": "Its record lists doubts.", "r²SCAN+rVV10": 0.274, "r²SCAN": 0.317, "PBEsol": 0.291, "LDA": 0.204, "one-shot HSE06": 0.567}], "agreement": {"margin": 0.03, "all methods": {"on_each_member's_sign": {"agree": 2, "disagree": 0}, "on_each_pair's_order": {"agree": 0, "disagree": 1}}, "r²SCAN against r²SCAN+rVV10": {"on_each_member's_sign": {"agree": 2, "disagree": 0}, "on_each_pair's_order": {"agree": 0, "disagree": 0, "too_close_to_tell": 1}, "mean_difference": 0.0315, "mean_absolute_difference_as_percent_of_the_mean_size": 10.7, "mean_absolute_difference_in_changes_between_members_as_percent_of_their_mean_size": 54.8}, "PBEsol against r²SCAN+rVV10": {"on_each_member's_sign": {"agree": 2, "disagree": 0}, "on_each_pair's_order": {"agree": 0, "disagree": 0, "too_close_to_tell": 1}, "mean_difference": -0.001, "mean_absolute_difference_as_percent_of_the_mean_size": 6.1, "mean_absolute_difference_in_changes_between_members_as_percent_of_their_mean_size": 85.7}, "LDA against r²SCAN+rVV10": {"on_each_member's_sign": {"agree": 2, "disagree": 0}, "on_each_pair's_order": {"agree": 0, "disagree": 0, "too_close_to_tell": 1}, "mean_difference": -0.0945, "mean_absolute_difference_as_percent_of_the_mean_size": 32.0, "mean_absolute_difference_in_changes_between_members_as_percent_of_their_mean_size": 116.7}, "one-shot HSE06 against r²SCAN+rVV10": {"on_each_member's_sign": {"agree": 2, "disagree": 0}, "on_each_pair's_order": {"agree": 0, "disagree": 1}, "mean_difference": 0.249, "mean_absolute_difference_as_percent_of_the_mean_size": 84.4, "mean_absolute_difference_in_changes_between_members_as_percent_of_their_mean_size": 209.5}}}, {"quantity": "the solution energy in the top layer, against the dopants' and the host's own compounds and free H2O at 0 K, in eV for each atom of the first-named dopant", "methods_and_checks": ["Single points, in VASP unless another code is named, on r²SCAN+rVV10 structures that the learned potential PET-MAD searched, at 0 K with static nuclei. One-shot HSE06 is HSE06's energy and levels on r²SCAN+rVV10's orbitals, without self-consistency. Each member is in the lowest form that was found to keep its phase and its dopants' depth, and their sites in those needn't be alike. r²SCAN+rVV10's segregation energies, against 4 estimated from annealed surfaces (Y in ZrO2 and Al2O3, Ca in MgO and Mg in Al2O3): 143% off on average (our mark is 50%), and 3 are too large in size; 4 of 4 have the right sign. This missed our marks. Their trends across dopants, and the solution energies, are unchecked. A search with twice the effort, from another seed, found a lower form, by over 0.05 eV a cell, in 3 of 35 of the dopants' depths that keep their phase. The largest gain was 1.05 eV a cell, or 70% of their mean solution energy."], "members": [{"member": "HfO2", "note": "Its record lists doubts.", "r²SCAN+rVV10": -1.116, "r²SCAN": -1.076, "PBEsol": -0.959, "LDA": -1.097, "one-shot HSE06": -1.003}, {"member": "ZrO2", "note": "Its record lists doubts.", "r²SCAN+rVV10": -0.935, "r²SCAN": -0.902, "PBEsol": -0.779, "LDA": -0.918, "one-shot HSE06": -0.85}], "agreement": {"margin": 0.03, "all methods": {"on_each_member's_sign": {"agree": 2, "disagree": 0}, "on_each_pair's_order": {"agree": 1, "disagree": 0}}, "r²SCAN against r²SCAN+rVV10": {"on_each_member's_sign": {"agree": 2, "disagree": 0}, "on_each_pair's_order": {"agree": 1, "disagree": 0}, "mean_difference": 0.0365, "mean_absolute_difference_as_percent_of_the_mean_size": 3.6, "mean_absolute_difference_in_changes_between_members_as_percent_of_their_mean_size": 3.9}, "PBEsol against r²SCAN+rVV10": {"on_each_member's_sign": {"agree": 2, "disagree": 0}, "on_each_pair's_order": {"agree": 1, "disagree": 0}, "mean_difference": 0.157, "mean_absolute_difference_as_percent_of_the_mean_size": 15.3, "mean_absolute_difference_in_changes_between_members_as_percent_of_their_mean_size": 0.6}, "LDA against r²SCAN+rVV10": {"on_each_member's_sign": {"agree": 2, "disagree": 0}, "on_each_pair's_order": {"agree": 1, "disagree": 0}, "mean_difference": 0.018, "mean_absolute_difference_as_percent_of_the_mean_size": 1.8, "mean_absolute_difference_in_changes_between_members_as_percent_of_their_mean_size": 1.1}, "one-shot HSE06 against r²SCAN+rVV10": {"on_each_member's_sign": {"agree": 2, "disagree": 0}, "on_each_pair's_order": {"agree": 1, "disagree": 0}, "mean_difference": 0.099, "mean_absolute_difference_as_percent_of_the_mean_size": 9.7, "mean_absolute_difference_in_changes_between_members_as_percent_of_their_mean_size": 15.5}}}, {"quantity": "the change in the top's vacuum level over the bottom's, with the dopants in the top layer, in eV", "methods_and_checks": ["Single points, in VASP unless another code is named, on r²SCAN+rVV10 structures that the learned potential PET-MAD searched, at 0 K with static nuclei. One-shot HSE06 is HSE06's energy and levels on r²SCAN+rVV10's orbitals, without self-consistency. Each member is in the lowest form that was found to keep its phase and its dopants' depth, and their sites in those needn't be alike. It hasn't been checked against measurements. A search with twice the effort, from another seed, found a lower form, by over 0.05 eV a cell, in 3 of 35 of the dopants' depths that keep their phase. The largest gain was 1.05 eV a cell, or 70% of their mean solution energy. A doped film often has several nearly tied forms, and which is lowest can change the vacuum's step by 1 eV, or as much as its whole size."], "members": [{"member": "HfO2", "note": "Its record lists doubts.", "r²SCAN+rVV10": -0.95, "r²SCAN": -0.95, "PBEsol": -0.92, "LDA": -0.94}, {"member": "ZrO2", "note": "Its record lists doubts.", "r²SCAN+rVV10": -0.9, "r²SCAN": -0.9, "PBEsol": -0.87, "LDA": -0.89}], "agreement": {"margin": 0.05, "all methods": {"on_each_member's_sign": {"agree": 2, "disagree": 0}, "on_each_pair's_order": {"agree": 0, "disagree": 0, "too_close_to_tell": 1}}, "r²SCAN against r²SCAN+rVV10": {"on_each_member's_sign": {"agree": 2, "disagree": 0}, "on_each_pair's_order": {"agree": 0, "disagree": 0, "too_close_to_tell": 1}, "mean_difference": 0.0, "mean_absolute_difference_as_percent_of_the_mean_size": 0.0, "mean_absolute_difference_in_changes_between_members_as_percent_of_their_mean_size": null}, "PBEsol against r²SCAN+rVV10": {"on_each_member's_sign": {"agree": 2, "disagree": 0}, "on_each_pair's_order": {"agree": 0, "disagree": 0, "too_close_to_tell": 1}, "mean_difference": 0.03, "mean_absolute_difference_as_percent_of_the_mean_size": 3.2, "mean_absolute_difference_in_changes_between_members_as_percent_of_their_mean_size": null}, "LDA against r²SCAN+rVV10": {"on_each_member's_sign": {"agree": 2, "disagree": 0}, "on_each_pair's_order": {"agree": 0, "disagree": 0, "too_close_to_tell": 1}, "mean_difference": 0.01, "mean_absolute_difference_as_percent_of_the_mean_size": 1.1, "mean_absolute_difference_in_changes_between_members_as_percent_of_their_mean_size": null}}}]}